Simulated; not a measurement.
{"formula": "CeMoBO6", "space_group": "P2_1/c", "property": "effective masses", "method": {"name": "r²SCAN+U without spin–orbit coupling or phonons, as the bare bands' conductivity masses, averaged over each edge's carriers at 300 K", "program": "The DFT code and BoltzTraP2 26.3.1"}, "notes": ["A carrier's mass is the harmonic mean over directions.", "The distance to the next band is the least at one k-point, among the states within 0.1 eV of the edge.", "A density-of-states mass is that of one band with both spins which would hold as many carriers.", "The moments are held in their order, which a real crystal may have lost at 300 K. Another order, even of nearly the same energy, can halve or double a heavy mass.", "Values are capped at 50 mₑ. A heavier mass is only rough, and the interpolation's noise can make it far too light.", "These masses can depend strongly on the U, and with the same U two codes differed by a quarter in one of our tests. Real carriers in such a crystal may hop as small polarons, which are left out.", "Coordinates of k are in the reciprocal axes of the conventional cell.", "The remaining notes are on the crystal's structure and ground state.", "In our tests on UO₂, CeO₂ and CeF₃, the gap in r²SCAN+U was about 1 to 3 eV too narrow (against the measured gaps in Chen and Kaltsoyannis, J. Phys. Chem. C 126, 11426, 2022; Lukens et al., Chemical Science, 2023; and Itoh et al., Journal of Luminescence, 2009).", "r²SCAN+U can choose the wrong magnetic order, or give one to a crystal that really has none."], "caution": "Some of these results are doubtful; see the notes after them.", "structure": {"cell": {"a": 10.28, "b": 4.15, "c": 11.983, "beta": 116.47}, "sites": [["Ce", "4e", 0.1969, 0.2123, 0.032], ["Mo", "4e", 0.3544, 0.6944, 0.8185], ["B", "4e", 0.0027, 0.6649, 0.8085], ["O", "4e", 0.0028, 0.7299, 0.4135], ["O", "4e", 0.0308, 0.1603, 0.2999], ["O", "4e", 0.2579, 0.7174, 0.1515], ["O", "4e", 0.2638, 0.7214, 0.4119], ["O", "4e", 0.3374, 0.226, 0.3008], ["O", "4e", 0.4584, 0.2299, 0.1066]], "relaxed_in": "r²SCAN+U (U = 1 eV on Ce and 2.7 eV on Mo)", "starting_structure": "a measured one from the Crystallography Open Database"}, "values": {"electron_mass_mₑ": 7.6, "electron_masses_by_direction_mₑ": {"along b": 3.5, "at 6° from c": 12, "at 6° from the normal to the bc plane": 44}, "electron_density_of_states_mass_mₑ": 6.2, "effective_density_of_conduction_states_at_300_K_per_cm3": 3.9e+20, "conduction_bottom_at": "near k = (0.33, 0, −0.22)", "distance_to_the_next_conduction_band_of_its_spin_eV": 0.0, "distance_to_the_conduction_bottom_of_the_other_spin_eV": 0.04, "hole_mass_mₑ": "over 50", "hole_masses_by_direction_mₑ": {"at 2° from [101]": "over 50", "at 12° from [10−1]": "over 50", "along b": "over 50"}, "hole_density_of_states_mass_mₑ": 26, "effective_density_of_valence_states_at_300_K_per_cm3": 3.3e+21, "valence_top_at": "zone-boundary point k = (0.5, 0, 0)", "distance_to_the_next_valence_band_of_its_spin_eV": 0.0, "distance_to_the_valence_top_of_the_other_spin_eV": 2.55}, "ground_state": {"method": "r²SCAN+U", "program": "dft", "energy_above_hull_meV_per_atom": 5, "magnetic_order": "ferromagnetic", "kind_of_order_is_decided_in_this_method": false}, "notes_on_the_results": {"notes": ["The valence band comes within 0.02 eV of its top at a point near k = (0.33, 0, −0.22) too.", "Holes, whose edge lies at the zone-boundary point k = (0.5, 0, 0): 120 mₑ at 2° from [101], 200 at 12° from [10−1] and 280 along b, with a harmonic mean of 170. Their band comes within 0.02 eV of that edge at a point near k = (0.33, 0, −0.22), where the gap counts as direct. Their density-of-states mass, that of one band with both spins which would hold as many carriers as all their valleys do, is 25.9 mₑ. At the edge's own wavevector, the next band of its spin lies 0.03 eV lower. Among the states within 0.1 eV of the edge, that vertical distance falls to zero. The other spin's edge lies about 2.55 eV lower.", "The gap of these bands, 1.49 eV, is well under HSE06's, 3.05, so their edges may be other states than the real ones, or have other shapes.", "The conduction band may be cerium's 4f, which r²SCAN misplaces.", "The remaining notes are on the crystal's structure and ground state.", "One compound that might be among its lowest competing phases, CeMo₁₆O₄₄ (space group R-3, with 61 atoms in its primitive cell), went uncalculated, so the energy above the hull may be too low.", "The magnetic order is undecided, since the lowest states are too close to rank with confidence."], "on_the_method": {"known_error": "We have no test on magnets or on bands as narrow as its electrons' and holes', whose masses depend strongly on the functional and the U, and whose real carriers often hop as small polarons."}}, "run_times": {"this_property": ["r²SCAN+U single point with band energies, 6 runs (36 atoms, 96 k-points, spin-polarised): from 2.2 min (bands at 30 k-points) to 7.2 min (bands at 145 k-points) on 16 vCPUs (AMD EPYC), summing to 24 min.", "BoltzTraP2, band interpolation and Boltzmann transport (36 atoms, 21 bands, 178 irreducible k-points): 12 s on 4 vCPUs (AMD EPYC).", "Together these used 6.5 vCPU-hours."]}}